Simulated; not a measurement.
{"formula": "Na2Mg2RuH8", "space_group": "Pbam", "property": "electric field gradients and quadrupole couplings", "method": {"name": "r²SCAN", "program": "dft", "known_error": "In our tests on 74 crystals, 83 quadrupole couplings of various elements lay typically 10% from the measured ones, and within 25% four times in five, though small ones can be far off."}, "notes": ["The gradients are for atoms at rest. Vzz is the tensor's principal value of largest size. A coupling is the size of eQVzz/h, for the isotope's tabulated quadrupole moment Q (Stone, IAEA, INDC(NDS)-0833, 2021). A site's number counts its element's sites in the structure's order.", "Our tests had no ²H.", "The remaining notes are on the crystal's structure and ground state.", "The gap in r²SCAN is typically 20 to 30% too narrow, by our tests."], "values": {"sites": {"Na": {"Vzz_1e21_V_per_m2": -0.97, "asymmetry": 0.59, "Vzz_axis": "towards a neighbouring H", "isotope": "23Na", "quadrupole_coupling_size_MHz": 2.43, "highest_NQR_line_MHz": 1.28}, "Mg": {"Vzz_1e21_V_per_m2": 0.85, "asymmetry": 0.13, "isotope": "25Mg", "quadrupole_coupling_size_MHz": 4.09, "highest_NQR_line_MHz": 1.22}, "Ru": {"Vzz_1e21_V_per_m2": 4.67, "asymmetry": 0.41, "isotope": "101Ru", "quadrupole_coupling_size_MHz": 51.9, "highest_NQR_line_MHz": 15.1}, "H1": {"Vzz_1e21_V_per_m2": 1.1, "asymmetry": 0.16, "isotope": "2H", "quadrupole_coupling_size_MHz": 0.076, "highest_NQR_line_MHz": 0.06}, "H2": {"Vzz_1e21_V_per_m2": 0.64, "asymmetry": 0.03, "isotope": "2H", "quadrupole_coupling_size_MHz": 0.045, "highest_NQR_line_MHz": 0.034}, "H3": {"Vzz_1e21_V_per_m2": 0.92, "asymmetry": 0.12, "isotope": "2H", "quadrupole_coupling_size_MHz": 0.064, "highest_NQR_line_MHz": 0.05}}}, "structure": {"cell": {"a": 5.337, "b": 11.005, "c": 4.619}, "sites": [["Na", "4g", 0.0016, 0.3595, 0], ["Mg", "4h", 0.041, 0.868, 0.5], ["Ru", "2a", 0, 0, 0], ["H", "4g", 0.0394, 0.847, 0], ["H", "4h", 0.1434, 0.2808, 0.5], ["H", "8i", 0.2264, 0.0137, 0.2528]], "relaxed_in": "r²SCAN", "starting_structure": "a calculated one from the Materials Cloud three-dimensional crystals database, as copied in the data set Massive Atomic Diversity"}, "ground_state": {"method": "r²SCAN", "program": "dft", "energy_above_hull_meV_per_atom": 0, "magnetic_order": "none"}, "run_times": {"this_property": ["r²SCAN single point with electric field gradients (26 atoms, 144 k-points): 5 s on 16 vCPUs (AMD EPYC)."]}}